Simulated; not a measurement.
{"formula": "Ti3TaPd", "space_group": "C2/m", "property": "altermagnetism and spin splitting", "method": {"name": "r²SCAN", "program": "dft", "known_error": "Its classing of a given order agreed with a second analysis for all 137 antiferromagnets in our tests, so it is as sure as the calculated order and structure."}, "notes": ["The values leave out spin–orbit coupling."], "caution": "The crystal's structure or ground state is in some doubt; see the notes after the results.", "structure": {"cell": {"a": 15.937, "b": 3.289, "c": 6.463, "beta": 101.96}, "sites": [["Ti", "4i", 0.001, 0, 0.2474], ["Ti", "4i", 0.1965, 0, 0.8538], ["Ti", "4i", 0.4046, 0, 0.4481], ["Ta", "4i", 0.1999, 0, 0.3504], ["Pd", "4i", 0.4024, 0, 0.9513]], "relaxed_in": "r²SCAN", "starting_structure": "a calculated one from the Alexandria database"}, "values": {"is_altermagnet": false, "largest_spin_moment_within_a_sphere_μB": 0.47}, "ground_state": {"method": "r²SCAN", "program": "dft", "energy_above_hull_meV_per_atom": 74, "magnetic_order": "antiferromagnetic"}, "notes_on_the_results": {"notes": ["In the calculated order, spins are parallel out to 2.80 Å, and opposed in all of the Ti3–Ti3 pairs at 2.97 Å and in none of the Ti2–Ti2 pairs at 3.29 Å. An element's sites are numbered as they come in the structure. The real crystal's pattern can be another.", "It isn't an altermagnet, since a translation takes one spin's atoms to the other's, which makes the two spins' bands the same at every k-point. None of the orders that were searched is one.", "The remaining notes are on the crystal's structure and ground state.", "DFT often gives a metal weak moments that the real one lacks, so this one's may not be real."]}}